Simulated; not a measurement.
{"formula": "LaMgPd2Ge2", "space_group": "P-3m1", "property": "plasma frequency and Fermi velocity", "method": {"name": "r²SCAN", "program": "The DFT code and BoltzTraP2 26.3.1", "known_error": "In our tests on 28 metals, its plasma frequencies missed the measured ones by 13% in the median and were mostly too high, most of all in the magnets Fe and FeSn, at 1.7 and 2.6 times the measured."}, "notes": ["BoltzTraP2 interpolated the bands from 211 irreducible k-points. The sums over the Fermi surface are at 300 K, without spin–orbit coupling. The plasma frequency is Drude's, unscreened. All electrons are taken to have one mean free path λ, which isn't calculated. Correlations that make electrons heavier are left out."], "structure": {"cell": {"a": 4.353, "c": 7.126}, "sites": [["La", "1a", 0, 0, 0], ["Mg", "1b", 0, 0, 0.5], ["Pd", "2d", "1/3", "2/3", 0.3392], ["Ge", "2d", "1/3", "2/3", 0.7213]], "relaxed_in": "r²SCAN", "starting_structure": "a calculated one from the Alexandria database"}, "values": {"plasma_frequency_eV": 5.05, "rms_fermi_velocity_1e5_m_per_s": 6.21, "resistivity_times_mean_free_path_1e-16_ohm_m2": 12.3, "lowest_plasma_frequency_eV": 4.13, "highest_plasma_frequency_eV": 5.45, "resistivity_times_mean_free_path_along_best_axis_1e-16_ohm_m2": 10.7, "resistivity_times_mean_free_path_along_worst_axis_1e-16_ohm_m2": 17.8}, "ground_state": {"method": "r²SCAN", "program": "dft", "energy_above_hull_meV_per_atom": 13, "magnetic_order": "none"}, "notes_on_the_results": {"notes": ["The plasma frequency is 5.45 eV in the ab plane and 4.13 along c, with a root mean square of 5.05. On their own k-mesh, these sums have 0.49 states per eV and atom at the Fermi level.", "The resistivity times λ is 10.7 × 10⁻¹⁶ Ω m² in the ab plane and 17.8 along c, with a harmonic mean of 12.3."]}, "run_times": {"this_property": ["r²SCAN single point with band energies, 2 runs (6 atoms, 450 k-points): 15 s (bands at 82 k-points) and 21 s (bands at 211 k-points) on 4 vCPUs (AMD EPYC).", "r²SCAN single point with band energies (6 atoms, 450 k-points, bands at 320 k-points): 9 s on 16 vCPUs (AMD EPYC).", "BoltzTraP2, band interpolation and Boltzmann transport, 2 runs (6 atoms, 5 bands): 6 s (82 irreducible k-points) and 7 s (211 irreducible k-points) on 4 vCPUs (AMD EPYC).", "Together these used 5.7 vCPU-minutes."]}}